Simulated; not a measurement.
{"formula": "Pd3Ag4Au2", "space_group": "C2/m", "property": "plasma frequency and Fermi velocity", "method": {"name": "r²SCAN", "program": "The DFT code and BoltzTraP2 26.3.1", "known_error": "In our tests on 28 metals, its plasma frequencies missed the measured ones by 13% in the median and were mostly too high, most of all in the magnets Fe and FeSn, at 1.7 and 2.6 times the measured."}, "notes": ["BoltzTraP2 interpolated the bands from 1171 irreducible k-points. The sums over the Fermi surface are at 300 K, without spin–orbit coupling. The plasma frequency is Drude's, unscreened. All electrons are taken to have one mean free path λ, which isn't calculated. Correlations that make electrons heavier are left out."], "structure": {"cell": {"a": 11.918, "b": 4.085, "c": 6.409, "beta": 108.23}, "sites": [["Pd", "2a", 0, 0, 0], ["Pd", "4i", 0.4423, 0, 0.6623], ["Ag", "4i", 0.1087, 0, 0.6681], ["Ag", "4i", 0.338, 0, 0.0018], ["Au", "4i", 0.2196, 0, 0.3295]], "relaxed_in": "r²SCAN", "starting_structure": "a calculated one from the Alexandria database"}, "values": {"plasma_frequency_eV": 5.71, "rms_fermi_velocity_1e5_m_per_s": 9.29, "resistivity_times_mean_free_path_1e-16_ohm_m2": 14.5, "lowest_plasma_frequency_eV": 5.06, "highest_plasma_frequency_eV": 6.35, "resistivity_times_mean_free_path_along_best_axis_1e-16_ohm_m2": 11.8, "resistivity_times_mean_free_path_along_worst_axis_1e-16_ohm_m2": 17.9}, "ground_state": {"method": "r²SCAN", "program": "dft", "energy_above_hull_meV_per_atom": 8, "magnetic_order": "none"}, "notes_on_the_results": {"notes": ["The plasma frequency is 6.35 eV at 5° from the normal to the bc plane, 5.65 along b and 5.06 at 5° from c, with a root mean square of 5.71. On their own k-mesh, these sums have 0.24 states per eV and atom at the Fermi level.", "The resistivity times λ is 11.8 × 10⁻¹⁶ Ω m² at 6° from the normal to the bc plane, 15.0 along b and 17.9 at 6° from c, with a harmonic mean of 14.5."]}, "run_times": {"this_property": ["r²SCAN single point with band energies, 6 runs (9 atoms, 360 k-points): from 11 s (bands at 153 k-points) to 25 s (bands at 320 k-points) on 16 vCPUs (AMD EPYC), summing to 1.8 min.", "BoltzTraP2, band interpolation and Boltzmann transport, 3 runs (9 atoms, 5 bands): from 11 s (153 irreducible k-points) to 14 s (1,171 irreducible k-points) on 4 vCPUs (AMD EPYC), summing to 37 s.", "Together these used 32 vCPU-minutes."]}}